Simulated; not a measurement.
{"formula": "Ag2SnTeS2", "space_group": "Imm2", "property": "point defect", "of": {"defect": "F on Te's site"}, "method": {"name": "HSE06 supercell at one k-point, with the atoms held where r²SCAN+rVV10 left them after a search in PBEsol, and corrected for its size", "program": "VASP 6.6.1, with our DFT code for the band gap and the permittivities, our DFT code for the step to the valence-band top, and pydefect 0.10.1 for the correction", "known_error": "Twenty donors' levels were 0.13 eV from measured ones on average, but the eight deeper than 0.1 eV were 0.3 off and the worst 1.2. Any check of this hybrid's levels against measurement, here or in the notes, used r²SCAN's step from the supercell's highest filled level to the valence-band top. None was repeated with the hybrid's own step, which is used here. That step is calculated in our DFT code, and is taken to be the same in VASP."}, "notes": ["Charges from +1 to −1 were calculated, in a supercell of 48 atoms whose images lie 10.5 Å apart. There, at one mean-value k-point, away from Γ, VASP relaxed eleven defect structures with PBEsol, and then, with r²SCAN+rVV10, the best at each charge that the defect held. A relaxation stops, often at its first step in the second functional, once it is predicted to gain under 4 meV more in the first or 8 meV in the second, and that gain is counted. One that runs out of steps may have up to 50 meV left. The size correction (after Kumagai and Oba) uses a static permittivity of 10.4 to 12.3 by axis, from our DFT code's perturbation theory with r²SCAN. That functional gives this crystal a direct gap of only 0.37 eV, so the permittivity is a rough one, from a coarse k-mesh that avoids the points of high symmetry.", "Only the nearest neighbours are listed, so longer bonds may be left out.", "The remaining notes are on the crystal's structure and ground state.", "r²SCAN+rVV10 puts Cu's and Ag's filled d levels too high, so such a compound's gap is typically 0.6 to 1.1 eV too narrow, and can close."], "caution": "Some of these results are doubtful; see the notes after them.", "values": {"host_band_gap_eV": 0.94, "stable_charges": [1, 0, -1], "transition_levels": [{"charges": "+1/0", "above_valence_band_eV": 0.45, "below_conduction_band_eV": 0.49}, {"charges": "0/-1", "above_valence_band_eV": 0.61, "below_conduction_band_eV": 0.33}]}, "structure": {"cell": {"a": 4.295, "b": 12.346, "c": 6.053}, "sites": [["Ag", "4d", 0, 0.3155, 0], ["Sn", "2a", 0, 0, 0.0825], ["Te", "2b", 0, 0.5, 0.284], ["S", "4d", 0, 0.1661, 0.286]], "relaxed_in": "r²SCAN+rVV10", "starting_structure": "a calculated one, made by putting other elements into a structure from the Materials Project or the Crystallography Open Database and relaxing it with the learned potential PET-OMat"}, "ground_state": {"method": "r²SCAN+rVV10", "program": "our DFT code", "energy_above_hull_meV_per_atom": 67, "magnetic_order": "none"}, "notes_on_the_results": {"notes": ["VASP then ran HSE06 on three of the defect's structures and on the perfect cell, with the atoms held. Those are the states that were stable in r²SCAN or might become so, and the hybrid hasn't tested any other charge. The valence-band top is the perfect cell's highest level, moved by HSE06's own step from its k-point to the true top, and the gap of 0.9 eV is HSE06's by our DFT code. These values leave out spin–orbit coupling, which hardly changes the ground state's gap. The step from the perfect cell's highest filled level to the valence-band top is 0.33 eV, by two HSE06 runs in our DFT code on r²SCAN+rVV10's structures: the perfect supercell at its one k-point, and the crystal's own cell on a k-mesh. Having only one k-point shifts that level, usually downwards through the exact exchange, and counting the step from it cancels that error.", "As the Fermi level rises through the gap, the defect's charge goes from +1 to 0, then −1. (+1/0) lies 0.45 eV above the valence-band top and 0.49 eV below the conduction-band bottom. (0/−1) lies 0.61 eV above the valence-band top and 0.33 eV below the conduction-band bottom.", "Counting from the valence-band top, the study from r²SCAN+rVV10's energies, in the same gap, has (+1/0) at 0.44 eV; (0/−1) at 0.55 eV.", "At a charge of +1, it has 2 Sn at 2.18 Å, where Te had 2 Sn at 2.81 Å and 2 Ag at 2.85 Å (of which 2 Ag are now 4.21 to 4.30 Å away), and lies 1.3 Å off the site. At a charge of 0, with one unpaired electron and 50% of the atoms' spin on one Sn and one Te, it has 2 Sn at 2.04 to 2.38 Å, where Te had 2 Sn at 2.81 Å and 2 Ag at 2.85 Å (of which 2 Ag are now 4.10 Å away), and lies 1.1 Å off the site. At a charge of −1, it has 2 Sn at 1.99 to 2.84 Å, where Te had 2 Sn at 2.81 Å and 2 Ag at 2.85 Å (of which 2 Ag are now 3.37 to 3.92 Å away), and lies 1.1 Å off the site.", "Not every starting structure settled in the search for a distortion that traps an electron at a charge of +1, so a lower state at a charge of 0 may have been missed.", "The charge 0 is stable by only 0.08 eV, which is within this method's error, so it may not be stable at all."]}, "run_times": {"this_property": ["Our DFT code, r²SCAN single point, 2 runs (6 atoms): 9 s (72 k-points) and 19 s (243 k-points) on 4 vCPUs.", "Our DFT code, r²SCAN single point with band energies, 5 runs (6 atoms, 135 k-points): from 8 s (bands at 8 k-points) to 14 s (bands at 5 k-points) on 4 vCPUs, summing to 51 s.", "Our DFT code, HSE06 single point with band energies (6 atoms, 135 k-points, bands at 4 k-points): 50 s on 16 vCPUs (AMD EPYC).", "Our DFT code, HSE06 single point (6 atoms, 135 k-points): 38 s on 16 vCPUs (AMD EPYC).", "Our DFT code, r²SCAN DFPT permittivity and Born charges with their ground state (6 atoms, 48 k-points): 2.9 min on 4 vCPUs (Intel Xeon 6975P-C).", "Our DFT code, r²SCAN DFPT Γ-point phonons with their ground state (6 atoms, 48 k-points): 12 min on 4 vCPUs (Intel Xeon Platinum 8488C).", "pydefect, finite-size charge corrections, 12 runs: 2 to 3 s each on 4 vCPUs, summing to 26 s.", "Our DFT code, HSE06 single point of the perfect supercell for the step to the valence-band top (48 atoms, 1 k-point): 30 s on 16 vCPUs (Intel Xeon).", "Our DFT code, HSE06 single point with band edges for the step to the valence-band top (6 atoms, 120 k-points): 32 s on 16 vCPUs (Intel Xeon).", "Its runs, timed or not, include those on the perfect crystal, and the semilocal search for the defect's structures."]}}